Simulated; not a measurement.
{"formula": "Sr2SnO4", "space_group": "I4/mmm", "property": "point defect", "of": {"defect": "interstitial O"}, "method": {"name": "r²SCAN supercell at one k-point, searched from several starting structures in PBEsol, relaxed in VASP, given its energies by single points in our DFT code, corrected for its size, and set against HSE06's band edges", "program": "VASP 6.6.1 for the supercells' structures, with our DFT code for their energies, our DFT code for the band edges and the permittivity, and pydefect 0.10.1 for the correction", "known_error": "This sort of defect wasn't checked systematically, but donors' levels deeper than 0.1 eV were 0.4 eV from measured ones on average, and anion vacancies' 0.6 eV; formation energies were 0.5 eV off for Schottky and Frenkel pairs, nearly all in halides, and a like calculation of neutral oxygen vacancies was 0.8 eV off. All those tests but the oxygen vacancies' had VASP's energies for the supercells, and not our DFT code's. The cells weren't relaxed again in our DFT code, which would usually change the energies only slightly. A capture's relaxation and emission peak are more sensitive to that."}, "notes": ["Charges from +2 to −2 were calculated, in a supercell of 63 atoms whose images lie 10.7 Å apart. There, at one mean-value k-point, away from Γ, VASP relaxed 16 defect structures with PBEsol, and then, with r²SCAN, the best at each charge that the defect held. A relaxation stops, often at its first step in the second functional, once it is predicted to gain under 4 meV more in the first or 8 meV in the second, and that gain is counted. One that runs out of steps may have up to 50 meV left. The size correction (after Kumagai and Oba) uses a static permittivity of 12 to 28 by axis.", "Each charge's spin was chosen in PBEsol, at a k-point that splits degenerate levels, so a higher one may be the true one. Only its likeliest places were calculated, so a lower one may have been missed. Only the nearest neighbours are listed, so longer bonds may be left out. HSE06 often makes so wide a gap too narrow, by a few tenths of an eV or, in the widest, by over 2 eV, so levels may lie further from one edge or both than is given, and one just inside the true gap may be missed. The edges' error also passes into the formation energies of charged states, and of those with a shallow or localised carrier.", "The remaining notes are on the crystal's structure and ground state.", "The gap in r²SCAN is typically 20 to 30% too narrow, by our tests."], "caution": "Some of these results are doubtful; see the notes after them.", "structure": {"cell": {"a": 4.057, "c": 12.622}, "sites": [["Sr", "4e", 0, 0, 0.3537], ["Sn", "2a", 0, 0, 0], ["O", "4c", 0, 0.5, 0], ["O", "4e", 0, 0, 0.1633]], "relaxed_in": "r²SCAN", "starting_structure": "a calculated one from the Materials Project"}, "values": {"host_band_gap_eV": 4.51, "stable_charges": [1, 0, -2], "transition_levels": [{"charges": "+1/0", "above_valence_band_eV": 0.91, "below_conduction_band_eV": 3.6}, {"charges": "0/-2", "above_valence_band_eV": 2.54, "below_conduction_band_eV": 1.97}], "formation_energy_with_fermi_level_at_valence_band_top_eV": {"+1": 0.73, "0": 1.64, "-1": 4.42, "-2": 6.72}, "formation_energy_with_fermi_level_in_mid_gap_eV": 1.64, "growth_for_these_energies": {"favours_the_defect": "most", "chemical_potentials_from_elements_at_0_K_eV": {"O": -1.1}, "in_equilibrium_with": ["O₂ gas at 1000 K and 1 bar"]}, "opposite_growth": {"chemical_potentials_from_elements_at_0_K_eV": {"O": -3.27}, "in_equilibrium_with": ["elemental Sn", "solid SrO from the Materials Project"], "adds_to_formation_energy_eV": 2.17}, "unpaired_electrons": {"+1": 1, "0": 0, "-2": 0}, "capture_of_a_carrier": {"charge_before": -2, "captures": "hole", "zero_phonon_line_eV": 2.29, "relaxation_energy_eV": null, "mean_phonon_energy_meV": null, "huang_rhys_factor": null, "classical_barrier_to_nonradiative_capture_eV": null, "emission_peak_if_radiative_eV": null, "emission_width_at_300_K_eV": null}}, "ground_state": {"method": "r²SCAN", "program": "our DFT code", "energy_above_hull_meV_per_atom": 6, "magnetic_order": "none"}, "notes_on_the_results": {"notes": ["Aligned by the mean electrostatic potential, HSE06's valence-band top lies 0.77 eV below r²SCAN's, and its conduction-band bottom 0.14 eV above r²SCAN's, whose gap is 3.60 eV with the supercell's settings. These values leave out spin–orbit coupling, which hardly changes the ground state's gap. Unless it is said below, a deep level stays put while those edges move, so its depth changes by that edge's shift.", "The formation energies and levels are from single points in our DFT code with r²SCAN, at the same k-point, on the structures that VASP relaxed: the perfect cell's and the defect's at charges of +2, +1, 0, −1 and −2. The elements' energies are our DFT code's too, as the chemical potentials are. The structures, the spins, the orbitals that decide which states count and the relaxation that follows a capture are VASP's. So are r²SCAN's own gap and band edges above, and the energy by which the perfect crystal traps a carrier, which therefore compares only roughly with the energies here.", "The level (0/−2) takes more than one electron at once (negative U), and there the charge −1 lies 0.24 eV higher.", "At a charge of −2, it has 4 Sr at 2.32 Å. At a charge of 0, it has 1 O at 1.52 Å. At a charge of +1, with one unpaired electron and 65% of the atoms' spin on two O, it has 1 O at 1.41 Å.", "From its element at 0 K, whatever else that would form, it costs 1.10 eV less.", "At a charge of −2 the defect can capture a hole from the valence-band top, which frees 2.29 eV. The energy that the atoms then give to phonons is uncertain, since before they move the captured carrier may lie partly in a band, so it isn't given, and nor is what follows from it. Any error in HSE06's gap passes into these energies. This capture is at the level (−1/−2), 2.29 eV above the valence-band top and 2.22 eV below the conduction-band bottom. That isn't among the levels above, since the state at a charge of −1 misses being stable by 0.24 eV where it comes nearest. In that state, with one unpaired electron and 80% of the atoms' spin on one O, it has 4 Sr at 2.46 Å and 6 O at 2.74 to 2.82 Å. The hole is taken from its band's edge, though by this method it first traps itself in this crystal, by 0.68 eV, which would lower the zero-phonon line by as much.", "With the Fermi level at the valence-band top, the formation energy is 1.93 eV at a charge of +2. By these runs that charge is never stable, and in a larger cell the defect may not keep it.", "O₂ is taken as no richer than at 1000 K and 1 bar, and all else is at 0 K. With the Fermi level less than 1.15 eV below the conduction-band bottom its energy is below zero, so it would form until it had pushed the Fermi level back.", "The remaining notes are on the crystal's structure and ground state.", "The crystal lies 6 meV per atom above another structure of this formula, one from the Materials Project in space group P4_2/ncm."]}, "run_times": {"this_property": ["Our DFT code, r²SCAN single point, 7 runs: from 3 s (7 atoms, 100 k-points) to 2.6 min (64 atoms, 1 k-point, spin-polarised, charged cell) on 4 vCPUs, summing to 7.5 min.", "Our DFT code, HSE06 single point with band energies (7 atoms, 75 k-points, bands at 2 k-points): 16 s on 16 vCPUs (AMD EPYC).", "Our DFT code, r²SCAN single point with band energies (7 atoms, 243 k-points, bands at 4 k-points): 4 s on 4 vCPUs (AMD EPYC).", "Our DFT code, r²SCAN DFPT Γ-point phonons, permittivity and Born charges with their ground state (7 atoms, 100 k-points, further k-points of its own for the field's response): 16 s on 4 vCPUs (AMD EPYC).", "pydefect, finite-size charge corrections, 17 runs: 2 to 3 s each on 4 vCPUs (AMD EPYC), summing to 41 s.", "Its runs, timed or not, include those on the perfect crystal, and any on an element, but not those behind its hull of competing phases."]}}